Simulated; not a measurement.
{"formula": "La4Ge2Sb", "space_group": "I-42d", "property": "a calculation that gave no result", "of": {"calculation": "magnetocrystalline anisotropy", "settings": {"functional": "r2SCAN", "self-consistent": false}}, "method": {"name": "magnetocrystalline anisotropy, for the crystal as relaxed in r²SCAN", "program": "dft"}, "caution": "The crystal's structure or ground state is in some doubt; see the notes after the results.", "structure": {"cell": {"a": 9.552, "c": 9.432}, "sites": [["La", "16e", 0.0675, 0.1762, 0.3155], ["Ge", "8d", 0.3704, 0.25, 0.125], ["Sb", "4a", 0, 0, 0]], "relaxed_in": "r²SCAN", "starting_structure": "a calculated one from the Alexandria database"}, "ground_state": {"method": "r²SCAN", "program": "dft", "energy_above_hull_meV_per_atom": 8, "magnetic_order": "ferromagnetic", "kind_of_order_is_decided_in_this_method": false}, "notes_on_the_results": {"notes": ["The anisotropy is not settled, since the spins' response to spin–orbit coupling could not be solved.", "The remaining notes are on the crystal's structure and ground state.", "The magnetic order is undecided, since the lowest states are too close to rank with confidence. DFT often gives a metal weak moments that the real one lacks, so this one's may not be real."]}, "run_times": {"this_calculation": ["r²SCAN single point with force-theorem magnetic anisotropy, stopped by an error (14 atoms, 5×5×5 k-mesh, spin-polarised): 1.9 min on 16 vCPUs (AMD EPYC)."]}}